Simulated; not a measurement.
{"formula": "Zr2MoRu5B2", "space_group": "P4/mbm", "property": "orbital make-up of the electronic states", "method": {"name": "r²SCAN, with Löwdin's projections of the states", "program": "our DFT code", "known_error": "In our tests on 61 crystals, our DFT code and VASP agreed within 0.05 eV on a centre and 1 point on a share nine times in ten, but another choice of orbitals often changes a share by 10 to 60% of itself, and typically moves a centre by 0.1 eV, or by 0.3 for an early metal's d and 0.7 for a metal's p."}, "notes": ["Our DFT code projects the states on free atoms' orbitals, made orthogonal by Löwdin's method, and our own script averages over energy, so counts and shares are approximate.", "A shell's centre is the mean energy of the middle 80% of its filled states, over all its element's atoms, and its marks are the means around their 10% and 90% points. Its count includes its share of the bonds, so a formally empty shell has one too.", "Energies are from the Fermi level, and states are counted down to −12 eV, or −17 for Zr 4d, Mo 4d and B 2p. A shell may have gaps between its marks, so its centre is a mean and needn't be a level. Weight in a distant band can pull a mark far out, and the centre too.", "Densities of states are of both spins, and are converged to about 5%, except beside narrow peaks and in dips. Those at the Fermi level are averaged over about 0.1 eV, so beside a steep edge they take in its tail.", "The rest of the states lies in shells that aren't named, such as most elements' outer s, or in no orbital, as between the atoms. Most metals' empty p shells aren't projected on, so their neighbours' counts and shares take in part of that weight."], "structure": {"cell": {"a": 9.42, "c": 3.065}, "sites": [["Zr", "4g", 0.1759, 0.6759, 0], ["Mo", "2a", 0, 0, 0], ["Ru", "2c", 0, 0.5, 0.5], ["Ru", "8j", 0.0708, 0.2165, 0.5], ["B", "4g", 0.3788, 0.8788, 0]], "relaxed_in": "r²SCAN", "starting_structure": "a calculated one from the Alexandria database"}, "values": {"filled_shells": {"Zr 4d": {"electrons_per_atom": 2.8, "centre_eV": -2.96, "lower_mark_eV": -5.6, "upper_mark_eV": -0.9}, "Mo 4d": {"electrons_per_atom": 5.0, "centre_eV": -3.44, "lower_mark_eV": -5.2, "upper_mark_eV": -1.3}, "Ru 4d": {"electrons_per_atom": 7.2, "centre_eV": -3.11, "lower_mark_eV": -5.5, "upper_mark_eV": -1.1}, "B 2p": {"electrons_per_atom": 2.5, "centre_eV": -4.38, "lower_mark_eV": -6.2, "upper_mark_eV": -1.5}}, "states_at_the_fermi_level_per_eV_per_atom": 0.29, "mean_states_per_eV_per_atom_in_ranges_from_the_fermi_level": {"−1.5 to 0 eV": 0.61, "−0.3 to 0 eV": 0.21, "0 to 0.3 eV": 0.39, "0 to 1.5 eV": 0.75}, "shares_at_the_fermi_level_percent": {"Ru 4d": 38, "Mo 4d": 25, "Zr 4d": 23, "B 2p": 4, "the rest": 11}, "states_at_the_fermi_level_per_eV_per_atom_of_its_element": {"Zr 4d": 0.33, "Mo 4d": 0.71, "Ru 4d": 0.22, "B 2p": 0.056}}, "ground_state": {"method": "r²SCAN", "program": "our DFT code", "energy_above_hull_meV_per_atom": 0, "magnetic_order": "none"}, "notes_on_the_results": {"notes": ["Within 1.5 eV of the Fermi level the density of states, per eV and atom and averaged over about 0.1 eV, is highest (1.17) at +0.95 eV. Within 1.5 eV of the Fermi level it is lowest (0.21) at −0.15 eV."]}, "run_times": {"this_property": ["Our DFT code, r²SCAN single point with density of states (20 atoms, 192 k-points, 1,029-point k-mesh for the density of states): 1.8 min on 16 vCPUs (Intel Xeon)."]}}